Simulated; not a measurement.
{"formula": "La2O2Te", "space_group": "I4/mmm", "property": "large polarons", "method": {"name": "r²SCAN, by Fröhlich's model and Feynman's solution of it, from the band masses, the Born charges and the vibrations at Γ", "program": "dft", "known_error": "In our tests on six simple semiconductors and halides, the electrons' coupling lay within 20% of the value that follows from measurements in five (listed by Devreese, arXiv:cond-mat/0004497) and was half of it in CuCl (whose measured phonon we took from memory), and holes, edges of d or f bands and compounds of Pb, Bi or Po weren't tested."}, "notes": ["Spin–orbit coupling is left out. Where the edge is made of the p, d or f levels of Te, it can change a mass severalfold, and the other values change with the mass.", "Masses are in electron masses, at the polar phonons' energy from each band edge, and α is the Fröhlich coupling. The model leaves out short-range forces, which can trap a carrier whatever its α.", "Here k is in the reciprocal vectors of the cell that is given.", "The remaining notes are on the crystal's structure and ground state.", "The gap in r²SCAN is typically 20 to 30% too narrow, by our tests.", "With spin–orbit coupling a gap in r²SCAN is usually too narrow, so it needn't be nearer the real one than the gap without."], "caution": "Some of these results are doubtful; see the notes after them.", "values": {"electron_frohlich_coupling": null, "electron_polaron_binding_meV": null, "electron_polaron_mass_m_e": null, "hole_frohlich_coupling": 2.15, "hole_polaron_binding_meV": 81, "hole_polaron_mass_m_e": 1.1, "mean_longitudinal_polar_phonon_meV": 37}, "structure": {"cell": {"a": 4.131, "c": 13.159}, "sites": [["La", "4e", 0, 0, 0.3409], ["O", "4d", 0, 0.5, 0.25], ["Te", "2a", 0, 0, 0]], "relaxed_in": "r²SCAN", "starting_structure": "a measured one from the Crystallography Open Database"}, "ground_state": {"method": "r²SCAN", "program": "dft", "energy_above_hull_meV_per_atom": 0, "magnetic_order": "none"}, "notes_on_the_results": {"notes": ["ε∞ is 6.18 and ε₀ is 21.5, and 1/ε∞ − 1/ε₀, as a mean over directions, is 0.115. The longitudinal polar modes that screen most lie between 12 and 63 meV. One mean stands for them only roughly.", "Electrons, at the zone-boundary point k = (0, 0, 1): the conductivity mass is 0.64, and α uses ⟨√m⟩² = 0.78. Summed over the polar modes, α is 2.08, and with a mean phonon of 37 meV the length √(ħ/2mω) is 11.5 Å. The polaron is bound by 78.6 meV, and its mass is 1.1. With the band's anisotropy, the coupling is taken to add to the polaron's mass as α = 2.58 would in a round band. By direction and band, the masses run from about 0.41 to 4.3 or more, so one mass stands for them only roughly. None of these numbers for the electrons counts as a value, since in r²SCAN another valley at a point near k = (0.38, 0.38, 1), or a flat stretch of the band, lies within 0.05 eV of their edge, and the model leaves that out.", "Holes, at a point near k = (0.3, 0, 0): the conductivity mass is 0.55, and α uses ⟨√m⟩² = 0.84. Summed over the polar modes, α is 2.15, and with a mean phonon of 37 meV the length √(ħ/2mω) is 11.1 Å. The polaron is bound by 81.3 meV, and its mass is 1.1. With the band's anisotropy, the coupling is taken to add to the polaron's mass as α = 3.23 would in a round band. By direction and band, the masses run from about 0.21 to 3.2 or more, so one mass stands for them only roughly."]}, "run_times": {"this_property": ["r²SCAN DFPT Γ-point phonons, permittivity and Born charges with their ground state (5 atoms, 147 k-points, 147-point k-mesh for the density and further k-points of its own for the field's response): 46 s on 4 vCPUs (AMD EPYC).", "r²SCAN single point with band energies, 4 runs (5 atoms, 100 k-points): from 6 s (bands at 7 k-points) to 11 s (bands at 99 k-points) on 4 vCPUs (AMD EPYC), summing to 32 s.", "Together these used 5.2 vCPU-minutes."]}}